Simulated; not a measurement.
{"formula": "BaSrAu2", "space_group": "P4/mmm", "property": "electric field gradients and quadrupole couplings", "method": {"name": "r²SCAN", "program": "dft", "known_error": "In our tests on 74 crystals, 83 quadrupole couplings of various elements lay typically 10% from the measured ones, and within 25% four times in five, though small ones can be far off."}, "notes": ["Spin–orbit coupling is left out, which can move the gradients at and beside Au. In our tests it moved some heavy elements' by next to nothing, and Bi's in Bi₂Se₃ by over half."], "caution": "Some of these results are doubtful; see the notes after them.", "structure": {"cell": {"a": 3.907, "c": 7.754}, "sites": [["Ba", "1a", 0, 0, 0], ["Sr", "1b", 0, 0, 0.5], ["Au", "2h", 0.5, 0.5, 0.2683]], "relaxed_in": "r²SCAN", "starting_structure": "a calculated one from the Alexandria database"}, "values": {"sites": null}, "ground_state": {"method": "r²SCAN", "program": "dft", "energy_above_hull_meV_per_atom": 44, "magnetic_order": "none"}, "notes_on_the_results": {"notes": ["The gradients are for atoms at rest. Vzz is the tensor's principal value of largest size, in 10²¹ V/m², and η its asymmetry. C_Q is the size of eQVzz/h, for ¹⁹⁷Au, which has spin 3/2 and Q = +547 mb (Stone, IAEA, INDC(NDS)-0833, 2021). None is given as a value, since a gradient at Au didn't settle.", "The gradient at Au didn't settle, since its Vzz of about −0.36 changes by 0.13 on a coarser mesh of k-points.", "Vzz at other sites: Ba −3.79, Sr +2.88.", "At another element's site that isn't called unsure, a coarser mesh of k-points may change the gradient by up to a quarter, or by 0.04 × 10²¹ V/m² where it is small.", "The remaining notes are on the crystal's structure and ground state.", "Another structure of this formula, one from Alexandria in space group Amm2, lies 31 meV per atom below the crystal."]}, "run_times": {"this_property": ["r²SCAN single point with electric field gradients (4 atoms, 8,000 k-points, 800 eV cutoff): 47 s on 16 vCPUs (Intel Xeon).", "r²SCAN single point with electric field gradients (4 atoms, 3,388 k-points, 800 eV cutoff): 40 s on 4 vCPUs (AMD EPYC).", "Together these used 15 vCPU-minutes."]}}